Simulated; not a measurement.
{"formula": "In4AsS3", "space_group": "I4/mmm", "property": "orbital make-up of the electronic states", "method": {"name": "r²SCAN, with Löwdin's projections of the states", "program": "our DFT code", "known_error": "In our tests on 61 crystals, our DFT code and VASP agreed within 0.05 eV on a centre and 1 point on a share nine times in ten, but another choice of orbitals often changes a share by 10 to 60% of itself, and typically moves a centre by 0.1 eV, or by 0.3 for an early metal's d and 0.7 for a metal's p."}, "notes": ["Our DFT code projects the states on free atoms' orbitals, made orthogonal by Löwdin's method, and our own script averages over energy, so counts and shares are approximate.", "A shell's centre is the mean energy of the middle 80% of its filled states, over all its element's atoms, and its marks are the means around their 10% and 90% points. Its count includes its share of the bonds, so a formally empty shell has one too.", "Energies are from the Fermi level, and states are counted down to −17 eV. A shell may have gaps between its marks, so its centre is a mean and needn't be a level. Weight in a distant band can pull a mark far out, and the centre too.", "Densities of states are of both spins, and are converged to about 5%, except beside narrow peaks and in dips. Those at the Fermi level are averaged over about 0.1 eV, so beside a steep edge they take in its tail.", "The rest of the states lies in shells that aren't named, such as most elements' outer s, or in no orbital, as between the atoms.", "These states are calculated without spin–orbit coupling, which would split In 5p."], "values": {"filled_shells": {"In 5s": {"electrons_per_atom": 1.3, "centre_eV": -4.95, "lower_mark_eV": -9.4, "upper_mark_eV": -0.6}, "In 5p": {"electrons_per_atom": 1.4, "centre_eV": null, "lower_mark_eV": null, "upper_mark_eV": -1.9}, "As 4s": {"electrons_per_atom": 1.6, "centre_eV": -11.17, "lower_mark_eV": -12.7, "upper_mark_eV": -6.1}, "As 4p": {"electrons_per_atom": 3.7, "centre_eV": -3.52, "lower_mark_eV": -6.8, "upper_mark_eV": -1.8}, "S 3p": {"electrons_per_atom": 4.6, "centre_eV": -4.19, "lower_mark_eV": -6.7, "upper_mark_eV": -2.2}}, "states_at_the_fermi_level_per_eV_per_atom": 0.34, "mean_states_per_eV_per_atom_in_ranges_from_the_fermi_level": {"−1.5 to 0 eV": 0.19, "−0.3 to 0 eV": 0.31, "0 to 0.3 eV": 0.37, "0 to 1.5 eV": 0.35}, "shares_at_the_fermi_level_percent": {"In 5s": 43, "S 3p": 26, "In 5p": 17, "As 4p": 7, "As 4s": 1, "the rest": 5}, "states_at_the_fermi_level_per_eV_per_atom_of_its_element": {"In 5s": 0.3, "In 5p": 0.12, "As 4s": 0.025, "As 4p": 0.19, "S 3p": 0.24}}, "structure": {"cell": {"a": 5.639, "c": 11.236}, "sites": [["In", "4c", 0, 0.5, 0], ["In", "4e", 0, 0, 0.2498], ["As", "2a", 0, 0, 0], ["S", "2b", 0, 0, 0.5], ["S", "4d", 0, 0.5, 0.25]], "relaxed_in": "r²SCAN", "starting_structure": "a calculated one from the Alexandria database"}, "ground_state": {"method": "r²SCAN", "program": "our DFT code", "energy_above_hull_meV_per_atom": 122, "magnetic_order": "none"}, "notes_on_the_results": {"notes": ["Part of In 5p lies far down, among the s bands, which pull its lower mark down to −14.1 eV, and can pull its centre too, which comes out at −6.46 eV, so neither is given as a value.", "Within 1.5 eV of the Fermi level the density of states, per eV and atom and averaged over about 0.1 eV, is highest (0.37) at +0.25 eV. Within 1.5 eV of the Fermi level it is lowest (0.10) at the lower end of that range."]}, "run_times": {"this_property": ["Our DFT code, r²SCAN single point with density of states (8 atoms, 7×7×7 k-mesh, 13×13×13 k-mesh for the density of states): 13 s on 16 vCPUs (AMD EPYC)."]}}